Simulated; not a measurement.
{"material": "amorphous SiO₂/largely crystalline HfO₂ with an oxide layer of 75% Ge and 25% Gd", "family": "dipole layers between amorphous silica and largely crystalline hafnia", "design": {"dopant": "Gd", "codopant": "Ge", "share": 75}, "added_cations_1e14_per_cm2": {"Gd": 1.81, "Ge": 5.44}, "method": "Learned potentials made this structure. NEP89 quenched the two films, and PET-MAD relaxed them, and then, with every mass set to 25 u, melted the middle of the stack at 5000 K, held it at 3200 K for 4.5 ps, cooled it to 1400 K in 9 ps and then to 100 K, and relaxed it. r²SCAN in VASP at 420 eV (PAW, Γ point, dipole correction) then relaxed it for up to 12 steps, towards 0.12 eV/Å. Atoms tagged 0 stayed where the potentials put them, and those tagged 2 moved as one body. A threshold shift is the vacuum step of a blank, which is the same stack with a layer of HfO₂, less this stack's. The learned potential is poor for open 4f shells, so it melted Y in place of Gd, and only the DFT relaxation tells the two apart. There Gd is trivalent, with its 4f electrons held in the core, so their levels are left out of the gap. Our DFT code has no PAW file of Eu, Gd or Yb with 4f in the core, so VASP calculated these cells. The undoped ones are our DFT code's.", "check_against_measurements": "This method missed its check: for six elements, differences between mean shifts were 0.32 V off, where 0.25 was allowed and predicting no change gives 0.44. That supports a large change's direction, and not its size. The other quantities are unchecked. Measured with Gd alone, in other stacks: about −0.35 V from a cap of unknown dose, though +0.11 V without the gate's silicon overlayer (Caraveo-Frescas et al., Applied Physics Letters, 2012). No measured shift was compared for Ge.", "limits": "There is no silicon channel, gate metal or fixed charge, and the layer was put at the interface by hand. The potentials have no explicit long-range electrostatics. PET-MAD's energies favour large dipoles more than r²SCAN's do, so it probably exaggerates differences between layers. The slab's free faces can set its gap. The melt's height is fixed by an assumed volume for each oxide, which the added thickness mostly repeats.", "note": "This is one small glass. Its step scatters from glass to glass by 0.6 to 1.2 V, depending on the layer, so only the mean of many is a prediction. A state's shares are of its weight inside VASP's PAW spheres, and another division would give other shares.", "zero_of_the_shifts": "The blank only adds HfO₂ to HfO₂, which should shift nothing, yet its vacuum step lies 0.26 ± 0.05 V from that of the stack with no layer, for an unknown cause. So the zero of these shifts is unsure by about that much, and those from the blank were mostly more negative than the measured ones. This layer's mean shift is negative from the blank and positive from the stack with no layer, so the calculation doesn't show which way it moves a threshold.", "threshold_shift_of_all_cells_V": {"mean": -0.176, "standard_error": 0.08, "cells": 125, "mean_from_the_stack_with_no_layer": 0.092}, "r2SCAN": {"vacuum_step_hafnia_less_silica_eV": -0.184, "slab_gap_eV": 2.85, "highest_filled_state_shares": {"Si": 0.0, "O": 0.9, "Hf": 0.1, "Ge": 0.0, "Gd": 0.0}, "lowest_empty_state_shares": {"Si": 0.05, "O": 0.44, "Hf": 0.1, "Ge": 0.36, "Gd": 0.05}, "threshold_shift_V": -1.908, "largest_force_left_eV_per_angstrom": 0.087, "dopants": {"Gd": {"effective_coordination_number": 4.92, "oxygen_bond_angstrom": 2.258, "share_of_its_oxygens_on_Si": 0.91, "share_of_its_oxygens_on_Hf": 0.09}, "Ge": {"effective_coordination_number": 4.11, "oxygen_bond_angstrom": 1.782, "share_of_its_oxygens_on_Si": 0.38, "share_of_its_oxygens_on_Hf": 0.43}}, "Si_O_Si_bridges": 41, "oxygens_on_one_Si": 14, "O_O_bonds": 0}, "structure_from_the_learned_potentials": {"cell_angstrom": [10.5, 10.5, 29.0], "elements": "Si O Si Si Si O O O O Si O O Si O O O O O Si O O Si O O Si Si O Si O Si O O O O Si O O Si O Si O O O Si Si O Si Si Si O Si O O O Si O O O O O O O O Si O O O O O Si O O O Hf Hf Hf Hf Hf Hf O Hf O Hf O O O O O Hf Hf O O O O Hf O O O Hf O O O O O Hf O O O O Hf Hf Hf Hf O O O O O O O O Hf O Hf O O O Hf O O O O Hf O O O O Hf O Hf O O Hf O O Ge Ge O O O O O O O O O Ge Ge Ge O Ge Gd O O Gd O O", "tags": "11110110001110111110001100100110001001000111100100111100011001000011011112122121111121212221122221111212121121221211221111211221112211222222122211111111111111111111111", "positions_angstrom": [[9.281, 8.497, 11.825], [7.656, 1.506, 12.282], [6.098, 5.093, 14.526], [2.409, 7.469, 9.434], [8.864, 7.868, 6.294], [10.192, 2.107, 11.746], [1.496, 6.456, 10.307], [5.533, 2.681, 6.631], [7.373, 4.471, 5.991], [2.384, 2.802, 8.847], [2.768, 10.37, 12.275], [9.242, 3.754, 10.123], [3.213, 5.595, 13.966], [10.433, 10.126, 8.522], [4.892, 10.434, 10.568], [8.73, 1.021, 9.814], [9.0, 8.256, 10.26], [3.197, 1.642, 9.606], [7.843, 7.532, 9.336], [9.747, 3.645, 5.342], [7.304, 3.575, 8.435], [9.928, 2.061, 5.722], [5.0, 2.717, 12.181], [9.627, 10.126, 12.006], [4.35, 5.27, 8.751], [6.373, 3.944, 7.142], [3.001, 8.598, 10.42], [0.784, 9.171, 7.51], [3.167, 4.187, 8.632], [1.038, 6.269, 11.835], [0.373, 4.777, 11.905], [6.188, 0.344, 5.612], [8.029, 0.079, 7.458], [1.421, 7.861, 8.195], [0.072, 3.481, 10.955], [2.064, 2.247, 7.383], [4.922, 0.519, 7.965], [5.681, 3.546, 10.923], [10.311, 8.581, 6.373], [8.949, 4.845, 6.124], [3.718, 6.763, 8.83], [0.078, 7.569, 12.267], [6.51, 3.505, 14.389], [8.515, 4.529, 8.967], [4.711, 1.095, 9.475], [1.906, 10.106, 6.826], [2.13, 1.106, 6.25], [8.961, 1.095, 11.425], [5.07, 1.144, 6.465], [5.334, 5.141, 7.482], [1.473, 3.138, 14.88], [4.81, 8.778, 12.588], [5.656, 2.383, 9.777], [8.02, 5.922, 9.616], [7.746, 10.481, 5.852], [3.649, 1.097, 5.666], [9.071, 6.394, 5.619], [2.642, 4.149, 14.333], [5.631, 5.599, 15.953], [9.815, 1.931, 7.351], [0.899, 1.515, 5.251], [1.205, 1.996, 13.842], [9.45, 4.824, 7.681], [9.256, 0.728, 8.29], [8.181, 7.773, 7.779], [7.981, 8.925, 5.412], [2.351, 6.294, 12.778], [6.913, 4.314, 11.586], [8.751, 1.072, 5.135], [3.837, 9.558, 11.442], [6.44, 7.797, 10.03], [1.193, 3.166, 9.859], [2.043, 9.016, 19.877], [7.077, 9.104, 23.436], [5.853, 7.252, 17.143], [8.827, 6.52, 22.337], [5.324, 1.268, 22.335], [3.528, 4.819, 19.748], [5.325, 6.518, 22.338], [8.977, 6.357, 20.131], [6.931, 4.675, 19.78], [5.184, 8.922, 20.282], [8.478, 1.864, 18.328], [6.753, 0.726, 18.139], [1.824, 10.399, 23.806], [9.849, 8.877, 17.98], [0.08, 5.111, 21.858], [2.193, 6.382, 20.181], [0.076, 9.107, 23.437], [1.825, 6.518, 22.342], [0.072, 10.361, 21.853], [1.55, 1.239, 20.176], [3.654, 3.363, 18.278], [3.574, 10.356, 21.851], [0.076, 3.854, 23.439], [7.077, 2.381, 22.047], [1.823, 2.705, 23.862], [5.086, 6.261, 20.264], [8.671, 7.213, 18.246], [1.118, 0.292, 17.891], [8.713, 3.57, 19.998], [8.827, 7.956, 23.864], [1.799, 5.055, 17.185], [5.325, 10.397, 23.807], [6.696, 9.996, 19.78], [0.077, 7.637, 22.047], [8.855, 0.618, 19.887], [9.87, 5.54, 17.877], [8.824, 10.397, 23.811], [3.67, 7.903, 19.64], [8.827, 1.269, 22.336], [3.576, 9.104, 23.435], [0.506, 10.116, 19.698], [1.825, 7.958, 23.865], [5.439, 1.075, 20.259], [1.903, 7.977, 17.336], [7.078, 10.354, 21.851], [3.575, 7.63, 22.049], [3.645, 0.893, 17.887], [7.124, 8.488, 18.441], [3.578, 9.824, 15.054], [5.238, 2.111, 18.617], [0.075, 2.389, 22.044], [1.992, 2.186, 18.353], [1.669, 3.818, 19.783], [7.077, 7.631, 22.048], [8.823, 5.147, 23.808], [2.778, 9.804, 16.914], [6.956, 3.226, 18.194], [7.989, 8.112, 12.748], [5.326, 2.705, 23.861], [3.572, 5.104, 21.855], [10.334, 4.655, 19.82], [5.271, 3.668, 20.09], [7.073, 5.105, 21.853], [3.575, 2.382, 22.048], [5.324, 5.146, 23.811], [3.574, 3.853, 23.438], [8.827, 2.705, 23.864], [1.823, 1.27, 22.333], [7.908, 7.157, 16.292], [5.326, 7.956, 23.862], [7.076, 3.853, 23.436], [1.825, 5.148, 23.818], [9.12, 9.068, 14.967], [0.225, 4.359, 16.869], [2.657, 6.514, 16.89], [6.132, 8.514, 15.062], [4.969, 4.932, 10.254], [6.939, 5.995, 18.322], [1.002, 9.863, 15.582], [3.152, 6.629, 15.212], [7.216, 6.147, 13.91], [10.37, 3.076, 18.066], [9.153, 0.858, 16.737], [3.986, 6.25, 18.064], [5.045, 9.643, 14.167], [6.289, 2.159, 13.246], [9.951, 9.84, 16.439], [0.082, 4.086, 15.167], [7.813, 7.863, 14.643], [6.328, 6.448, 11.739], [1.787, 2.569, 16.344], [4.4, 8.656, 17.64], [1.098, 10.497, 13.495], [4.797, 5.465, 13.464], [5.811, 0.722, 14.113]]}, "structure_after_r2SCAN": {"cell_angstrom": [10.5, 10.5, 29.0], "elements": "Si O Si Si Si O O O O Si O O Si O O O O O Si O O Si O O Si Si O Si O Si O O O O Si O O Si O Si O O O Si Si O Si Si Si O Si O O O Si O O O O O O O O Si O O O O O Si O O O Hf Hf Hf Hf Hf Hf O Hf O Hf O O O O O Hf Hf O O O O Hf O O O Hf O O O O O Hf O O O O Hf Hf Hf Hf O O O O O O O O Hf O Hf O O O Hf O O O O Hf O O O O Hf O Hf O O Hf O O Ge Ge O O O O O O O O O Ge Ge Ge O Ge Gd O O Gd O O", "tags": "11110110001110111110001100100110001001000111100100111100011001000011011112122121111121212221122221111212121121221211221111211221112211222222122211111111111111111111111", "positions_angstrom": [[9.321, 8.411, 11.811], [7.639, 1.337, 12.268], [6.125, 4.914, 14.45], [2.396, 7.443, 9.427], [8.864, 7.868, 6.294], [10.146, 2.078, 11.744], [1.498, 6.4, 10.277], [5.533, 2.681, 6.631], [7.373, 4.471, 5.991], [2.384, 2.802, 8.847], [3.001, 10.304, 12.321], [9.26, 3.728, 10.086], [3.243, 5.371, 13.89], [10.433, 10.126, 8.522], [4.947, 10.351, 10.494], [8.74, 0.986, 9.815], [9.052, 8.179, 10.242], [3.214, 1.642, 9.607], [7.854, 7.521, 9.329], [9.747, 3.645, 5.342], [7.304, 3.575, 8.435], [9.928, 2.061, 5.722], [5.018, 2.606, 12.126], [9.657, 10.04, 11.977], [4.35, 5.27, 8.751], [6.373, 3.944, 7.142], [2.972, 8.572, 10.42], [0.784, 9.171, 7.51], [3.167, 4.187, 8.632], [1.07, 6.188, 11.815], [0.363, 4.725, 11.889], [6.188, 0.344, 5.612], [8.029, 0.079, 7.458], [1.421, 7.861, 8.195], [0.055, 3.427, 10.95], [2.064, 2.247, 7.383], [4.922, 0.519, 7.965], [5.707, 3.477, 10.9], [10.311, 8.581, 6.373], [8.949, 4.845, 6.124], [3.718, 6.763, 8.83], [0.156, 7.522, 12.252], [6.539, 3.329, 14.33], [8.514, 4.521, 8.968], [4.718, 1.065, 9.474], [1.906, 10.106, 6.826], [2.13, 1.106, 6.25], [8.972, 1.009, 11.432], [5.07, 1.144, 6.465], [5.334, 5.141, 7.482], [1.533, 2.866, 14.751], [4.911, 8.585, 12.478], [5.69, 2.331, 9.74], [8.002, 5.906, 9.613], [7.746, 10.481, 5.852], [3.649, 1.097, 5.666], [9.071, 6.394, 5.619], [2.685, 3.901, 14.189], [5.633, 5.394, 15.874], [9.815, 1.931, 7.351], [0.899, 1.515, 5.251], [1.284, 1.718, 13.709], [9.45, 4.824, 7.681], [9.256, 0.728, 8.29], [8.181, 7.773, 7.779], [7.981, 8.925, 5.412], [2.404, 6.143, 12.721], [6.953, 4.225, 11.537], [8.751, 1.072, 5.135], [3.946, 9.451, 11.396], [6.448, 7.801, 9.996], [1.188, 3.121, 9.86], [2.053, 8.698, 19.72], [7.096, 8.728, 23.297], [5.875, 6.966, 17.131], [8.846, 6.144, 22.198], [5.343, 0.892, 22.195], [3.54, 4.47, 19.632], [5.343, 6.142, 22.199], [9.03, 6.018, 20.009], [6.916, 4.333, 19.655], [5.22, 8.554, 20.18], [8.466, 1.567, 18.249], [6.77, 0.409, 18.042], [1.842, 10.023, 23.666], [9.854, 8.58, 17.931], [0.098, 4.736, 21.719], [2.204, 6.036, 20.068], [0.095, 8.731, 23.298], [1.843, 6.142, 22.202], [0.091, 9.985, 21.714], [1.567, 0.892, 20.042], [3.654, 3.028, 18.167], [3.592, 9.98, 21.711], [0.094, 3.479, 23.3], [7.095, 2.005, 21.908], [1.842, 2.329, 23.723], [5.122, 5.886, 20.14], [8.712, 6.883, 18.153], [1.086, -0.018, 17.77], [8.72, 3.242, 19.846], [8.845, 7.58, 23.725], [1.803, 4.739, 17.106], [5.343, 10.021, 23.668], [6.698, 9.665, 19.673], [0.095, 7.261, 21.908], [8.874, 0.301, 19.784], [9.851, 5.208, 17.718], [8.842, 10.022, 23.672], [3.667, 7.575, 19.598], [8.845, 0.893, 22.197], [3.594, 8.728, 23.296], [0.5, 9.788, 19.598], [1.844, 7.582, 23.726], [5.433, 0.715, 20.129], [1.877, 7.667, 17.239], [7.096, 9.978, 21.712], [3.593, 7.255, 21.91], [3.626, 0.572, 17.784], [7.164, 8.156, 18.38], [3.566, 9.534, 14.973], [5.239, 1.776, 18.506], [0.094, 2.013, 21.905], [1.988, 1.872, 18.246], [1.676, 3.486, 19.659], [7.095, 7.255, 21.908], [8.841, 4.771, 23.669], [2.788, 9.474, 16.855], [6.938, 2.912, 18.076], [8.042, 7.963, 12.708], [5.344, 2.329, 23.722], [3.59, 4.728, 21.716], [10.348, 4.32, 19.685], [5.268, 3.309, 19.966], [7.092, 4.729, 21.714], [3.593, 2.006, 21.908], [5.342, 4.77, 23.672], [3.593, 3.477, 23.299], [8.846, 2.33, 23.725], [1.841, 0.894, 22.194], [7.912, 6.904, 16.231], [5.344, 7.58, 23.722], [7.094, 3.477, 23.297], [1.844, 4.772, 23.678], [9.172, 8.838, 14.933], [0.244, 4.024, 16.736], [2.652, 6.205, 16.836], [6.163, 8.333, 14.985], [4.986, 4.875, 10.231], [6.987, 5.68, 18.229], [1.058, 9.558, 15.526], [3.15, 6.359, 15.16], [7.242, 5.982, 13.852], [10.388, 2.756, 17.954], [9.166, 0.598, 16.659], [3.989, 5.935, 17.998], [5.052, 9.431, 14.104], [6.264, 1.984, 13.21], [10.022, 9.602, 16.421], [0.147, 3.823, 15.013], [7.845, 7.676, 14.624], [6.358, 6.391, 11.711], [1.807, 2.295, 16.226], [4.392, 8.334, 17.56], [1.231, 10.177, 13.456], [4.826, 5.283, 13.39], [5.75, 0.549, 14.059]]}, "run_times": ["melt and quench of 2 cells with the learned potential PET-MAD, 64 runs (167 atoms): 2,115 to 6,260 s each on 4 vCPUs (AMD EPYC, Intel Xeon).", "r²SCAN relaxation in VASP, 127 runs (167 atoms): 898 to 16,058 s each on 16 vCPUs (AMD EPYC, Intel Xeon).", "HSE06 single point in VASP, 4 runs (167 atoms): 1,691 to 2,529 s each on 16 vCPUs (AMD EPYC).", "r²SCAN relaxation in VASP, with no result as it passed its time limit: 24,004 s on 16 vCPUs (AMD EPYC)."]}